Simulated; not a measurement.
{"material": "amorphous SiO₂/largely crystalline HfO₂ with an oxide layer of 75% W and 25% Nb", "family": "dipole layers between amorphous silica and largely crystalline hafnia", "design": {"dopant": "W", "codopant": "Nb", "share": 25}, "added_cations_1e14_per_cm2": {"Nb": 1.81, "W": 5.44}, "method": "Learned potentials made this structure. NEP89 quenched the two films, and PET-MAD relaxed them, and then, with every mass set to 25 u, melted the middle of the stack at 5000 K, held it at 3200 K for 4.5 ps, cooled it to 1400 K in 9 ps and then to 100 K, and relaxed it. r²SCAN at 500 eV (PAW, Γ point, dipole correction) then relaxed it for up to 12 steps, towards 0.12 eV/Å. Atoms tagged 0 stayed where the potentials put them, and those tagged 2 moved as one body. The undoped stacks' and crystalline oxides' values were calculated beforehand in the DFT code, with the same PAW files. A threshold shift is the vacuum step of a blank, which is the same stack with a layer of HfO₂, less this stack's.", "check_against_measurements": "This method missed its check: for six elements, differences between mean shifts were 0.32 V off, where 0.25 was allowed and predicting no change gives 0.44. That supports a large change's direction, and not its size. The other quantities are unchecked. No measured shift was compared for Nb. No measured shift was compared for W.", "limits": "There is no silicon channel, gate metal or fixed charge, and the layer was put at the interface by hand. The potentials have no explicit long-range electrostatics. PET-MAD's energies favour large dipoles more than r²SCAN's do, so it probably exaggerates differences between layers. The slab's free faces can set its gap. The melt's height is fixed by an assumed volume for each oxide, which the added thickness mostly repeats.", "note": "This is one small glass. Its step scatters from glass to glass by 0.6 to 1.2 V, depending on the layer, so only the mean of many is a prediction. A state's shares are as the DFT code divides it among the atoms, and another division would give other shares.", "zero_of_the_shifts": "The blank only adds HfO₂ to HfO₂, which should shift nothing, yet its vacuum step lies 0.26 ± 0.05 V from that of the stack with no layer, for an unknown cause. So the zero of these shifts is unsure by about that much, and those from the blank were mostly more negative than the measured ones. This layer's mean shift is negative from the blank and positive from the stack with no layer, so the calculation doesn't show which way it moves a threshold.", "threshold_shift_of_all_cells_V": {"mean": -0.154, "standard_error": 0.077, "cells": 127, "mean_from_the_stack_with_no_layer": 0.11}, "r2SCAN": {"vacuum_step_hafnia_less_silica_eV": -0.518, "slab_gap_eV": 2.998, "highest_filled_state_shares": {"Si": 0.0, "O": 0.95, "Hf": 0.05, "W": 0.0, "Nb": 0.0}, "lowest_empty_state_shares": {"Si": 0.01, "O": 0.37, "Hf": 0.01, "W": 0.5, "Nb": 0.11}, "threshold_shift_V": -1.01, "largest_force_left_eV_per_angstrom": 0.052, "dopants": {"Nb": {"effective_coordination_number": 4.49, "oxygen_bond_angstrom": 1.897, "share_of_its_oxygens_on_Si": 0.5, "share_of_its_oxygens_on_Hf": 0.2}, "W": {"effective_coordination_number": 4.35, "oxygen_bond_angstrom": 1.823, "share_of_its_oxygens_on_Si": 0.24, "share_of_its_oxygens_on_Hf": 0.24}}, "Si_O_Si_bridges": 42, "oxygens_on_one_Si": 12, "O_O_bonds": 0}, "structure_from_the_learned_potentials": {"cell_angstrom": [10.5, 10.5, 31.0], "elements": "Si O O O O O O O O O Si O Si O O Si Si Si O O O O Si O O O O O Si O O Si O O O Si Si O O O O O O O O Si O Si O O Si Si Si O Si Si Si Si O O Si O O Si O O O Si O O Si O O O Hf Hf Hf O O Hf Hf O O O O Hf O O O Hf O O Hf O O O Hf O O Hf Hf Hf O Hf O O O O Hf O Hf O O O Hf Hf O O O O Hf O Hf O Hf O O O O Hf O O O O O O O Hf O O O O Hf Hf O W W O O O Nb O O O Nb O O O O O W W O O O W O O O O O O O O W", "tags": "1011111110001011000010010010010011111100010010001011111110001100110001112112111111112222111212121212212112212222211121222121221212221121112112221111111111111111111111111111111", "positions_angstrom": [[1.814, 2.925, 13.114], [1.604, 3.578, 8.908], [8.91, 1.724, 9.838], [0.89, 1.6, 10.546], [10.122, 3.878, 10.591], [8.133, 9.802, 10.224], [3.29, 9.207, 16.144], [7.46, 3.91, 10.639], [5.584, 10.116, 10.888], [5.848, 6.997, 9.271], [1.526, 3.075, 7.375], [8.261, 9.441, 5.644], [8.792, 2.986, 10.778], [1.726, 1.472, 7.31], [9.676, 7.888, 12.018], [0.682, 8.165, 11.525], [8.939, 3.014, 6.29], [4.393, 4.19, 7.317], [9.164, 0.213, 7.767], [5.529, 4.785, 6.259], [3.288, 0.836, 10.715], [5.599, 0.946, 6.472], [9.341, 0.075, 6.149], [7.609, 0.081, 12.727], [7.541, 5.536, 7.828], [2.897, 3.779, 6.711], [1.962, 1.322, 12.927], [0.413, 10.182, 5.887], [8.28, 0.438, 9.087], [3.71, 8.194, 13.312], [4.138, 5.215, 8.55], [7.196, 8.347, 6.276], [8.493, 2.694, 12.398], [7.037, 8.178, 11.865], [0.866, 7.776, 9.953], [8.95, 4.401, 17.399], [2.132, 8.386, 9.16], [7.62, 3.985, 14.246], [1.435, 9.415, 8.127], [3.192, 10.084, 6.239], [8.231, 4.339, 5.587], [2.268, 5.09, 16.129], [5.116, 2.912, 8.013], [6.744, 0.899, 8.802], [8.388, 6.782, 10.015], [7.1, 5.345, 6.269], [7.702, 2.66, 7.314], [7.386, 6.855, 8.772], [3.162, 8.96, 10.306], [7.171, 6.848, 5.588], [1.089, 3.21, 10.385], [4.284, 6.536, 9.426], [1.832, 0.646, 11.46], [2.834, 3.315, 14.27], [4.216, 10.172, 10.071], [8.291, 7.222, 11.563], [7.037, 9.737, 11.458], [1.708, 10.411, 6.871], [7.702, 8.119, 7.806], [9.097, 1.572, 5.498], [3.316, 4.726, 14.896], [3.335, 5.726, 13.636], [4.488, 10.1, 8.468], [6.295, 1.896, 7.611], [3.174, 7.358, 8.507], [1.073, 9.737, 11.701], [5.653, 8.899, 6.294], [4.717, 10.113, 6.859], [10.487, 3.394, 6.801], [2.025, 3.656, 11.65], [3.202, 6.855, 12.5], [3.901, 6.48, 11.042], [4.747, 6.013, 25.502], [9.953, 5.518, 17.988], [5.311, 5.833, 20.287], [6.186, 9.516, 23.975], [10.239, 9.394, 19.858], [4.218, 3.964, 20.653], [3.625, 9.374, 21.466], [7.956, 0.75, 21.373], [2.332, 7.802, 21.409], [9.495, 3.814, 15.948], [5.985, 2.836, 18.023], [6.472, 6.049, 21.929], [2.305, 6.015, 25.45], [0.935, 2.515, 23.97], [9.997, 9.515, 25.501], [5.071, 0.766, 23.684], [5.068, 5.76, 18.275], [5.572, 2.54, 20.012], [8.937, 9.458, 21.501], [10.32, 7.765, 23.687], [5.211, 9.69, 20.243], [5.072, 7.764, 23.688], [6.088, 7.8, 20.038], [10.321, 4.266, 23.686], [10.334, 6.231, 19.862], [2.305, 2.516, 25.443], [0.296, 3.292, 13.593], [8.851, 4.264, 25.078], [6.188, 2.515, 23.98], [8.171, 4.254, 21.491], [9.997, 6.014, 25.501], [7.715, 7.786, 21.341], [3.618, 6.346, 21.158], [5.071, 4.264, 23.687], [2.347, 0.763, 23.488], [3.638, 3.599, 17.739], [0.936, 6.016, 23.975], [2.305, 9.519, 25.448], [3.599, 4.263, 25.076], [7.556, 2.518, 25.457], [7.599, 4.26, 23.494], [6.519, 2.448, 21.825], [2.265, 4.322, 21.146], [10.328, 2.534, 19.569], [7.599, 0.77, 23.494], [1.455, 2.445, 21.86], [7.598, 7.765, 23.494], [4.746, 9.514, 25.499], [3.599, 0.763, 25.073], [9.056, 2.434, 21.45], [6.185, 6.014, 23.977], [1.151, 6.052, 21.797], [3.6, 7.763, 25.077], [7.556, 9.518, 25.448], [6.43, 9.562, 21.89], [2.349, 4.266, 23.489], [1.069, 9.61, 21.755], [8.85, 7.764, 25.077], [9.999, 2.514, 25.498], [10.32, 0.764, 23.683], [3.852, 1.094, 17.629], [10.175, 4.303, 20.501], [4.746, 2.512, 25.502], [9.939, 1.104, 15.069], [6.608, 0.664, 19.833], [2.396, 0.677, 21.315], [7.556, 6.016, 25.45], [4.154, 1.124, 20.489], [8.942, 6.143, 21.466], [2.348, 7.764, 23.493], [0.936, 9.515, 23.974], [8.851, 0.764, 25.078], [9.918, 9.384, 17.688], [7.066, 10.47, 14.593], [10.289, 9.935, 16.024], [9.478, 0.727, 19.766], [7.396, 1.654, 14.962], [1.877, 3.026, 19.594], [5.689, 4.431, 17.183], [1.126, 7.856, 19.79], [1.862, 5.42, 19.217], [7.906, 5.941, 12.472], [9.229, 2.757, 14.488], [0.799, 2.945, 17.494], [3.878, 9.113, 18.736], [1.682, 0.103, 19.332], [0.513, 8.686, 15.125], [5.448, 4.191, 12.529], [2.015, 4.196, 17.823], [7.142, 4.272, 12.523], [1.352, 0.245, 16.66], [1.628, 7.14, 12.317], [7.488, 4.997, 17.013], [2.832, 10.268, 17.774], [5.349, 7.37, 15.351], [8.844, 3.148, 18.407], [5.847, 9.985, 15.902], [4.8, 4.518, 15.501], [8.436, 9.51, 15.242], [5.507, 9.854, 13.604], [6.799, 4.344, 20.032], [8.996, 7.795, 19.645], [4.559, 8.796, 14.885]]}, "structure_after_r2SCAN": {"cell_angstrom": [10.5, 10.5, 31.0], "elements": "Si O O O O O O O O O Si O Si O O Si Si Si O O O O Si O O O O O Si O O Si O O O Si Si O O O O O O O O Si O Si O O Si Si Si O Si Si Si Si O O Si O O Si O O O Si O O Si O O O Hf Hf Hf O O Hf Hf O O O O Hf O O O Hf O O Hf O O O Hf O O Hf Hf Hf O Hf O O O O Hf O Hf O O O Hf Hf O O O O Hf O Hf O Hf O O O O Hf O O O O O O O Hf O O O O Hf Hf O W W O O O Nb O O O Nb O O O O O W W O O O W O O O O O O O O W", "tags": "1011111110001011000010010010010011111100010010001011111110001100110001112112111111112222111212121212212112212222211121222121221212221121112112221111111111111111111111111111111", "positions_angstrom": [[1.96, 2.944, 13.067], [1.604, 3.578, 8.908], [8.925, 1.708, 9.85], [0.928, 1.603, 10.546], [10.171, 3.873, 10.608], [8.137, 9.762, 10.175], [3.631, 9.147, 16.032], [7.515, 3.88, 10.685], [5.622, 10.091, 10.888], [5.848, 6.997, 9.271], [1.526, 3.075, 7.375], [8.261, 9.441, 5.644], [8.855, 2.964, 10.804], [1.726, 1.472, 7.31], [9.724, 7.891, 11.995], [0.734, 8.178, 11.525], [8.939, 3.014, 6.29], [4.393, 4.19, 7.317], [9.164, 0.213, 7.767], [5.529, 4.785, 6.259], [3.331, 0.832, 10.699], [5.599, 0.946, 6.472], [9.341, 0.075, 6.149], [7.816, 0.042, 12.645], [7.541, 5.536, 7.828], [2.897, 3.779, 6.711], [2.049, 1.332, 12.909], [0.413, 10.182, 5.887], [8.28, 0.438, 9.087], [3.883, 8.229, 13.185], [4.138, 5.215, 8.55], [7.196, 8.347, 6.276], [8.601, 2.677, 12.425], [7.085, 8.138, 11.851], [0.914, 7.765, 9.957], [9.266, 4.564, 17.28], [2.157, 8.392, 9.147], [7.718, 3.937, 14.279], [1.435, 9.415, 8.127], [3.192, 10.084, 6.239], [8.231, 4.339, 5.587], [2.552, 5.181, 15.991], [5.116, 2.912, 8.013], [6.744, 0.899, 8.802], [8.399, 6.754, 10.005], [7.1, 5.345, 6.269], [7.702, 2.66, 7.314], [7.386, 6.855, 8.772], [3.194, 8.95, 10.298], [7.171, 6.848, 5.588], [1.137, 3.21, 10.392], [4.288, 6.55, 9.388], [1.878, 0.653, 11.453], [3.023, 3.33, 14.184], [4.253, 10.161, 10.074], [8.351, 7.196, 11.555], [7.082, 9.702, 11.45], [1.708, 10.411, 6.871], [7.702, 8.119, 7.806], [9.097, 1.572, 5.498], [3.558, 4.746, 14.76], [3.469, 5.752, 13.522], [4.488, 10.1, 8.468], [6.295, 1.896, 7.611], [3.199, 7.385, 8.458], [1.104, 9.754, 11.681], [5.653, 8.899, 6.294], [4.717, 10.113, 6.859], [10.487, 3.394, 6.801], [2.152, 3.648, 11.587], [3.277, 6.9, 12.437], [3.904, 6.482, 10.976], [5.262, 6.176, 25.299], [10.305, 5.665, 17.835], [5.783, 5.996, 20.067], [6.701, 9.679, 23.772], [10.719, 9.549, 19.714], [4.681, 4.113, 20.447], [4.11, 9.543, 21.257], [8.427, 0.902, 21.167], [2.823, 7.958, 21.205], [9.776, 3.92, 15.838], [6.39, 3.006, 17.809], [6.95, 6.214, 21.719], [2.821, 6.178, 25.248], [1.451, 2.678, 23.767], [10.513, 9.678, 25.298], [5.586, 0.929, 23.481], [5.41, 5.873, 18.07], [6.046, 2.699, 19.807], [9.424, 9.617, 21.336], [10.835, 7.928, 23.484], [5.691, 9.844, 20.033], [5.587, 7.927, 23.485], [6.566, 7.954, 19.82], [10.837, 4.429, 23.483], [10.798, 6.381, 19.677], [2.821, 2.679, 25.24], [0.443, 3.35, 13.492], [9.367, 4.427, 24.876], [6.704, 2.678, 23.777], [8.641, 4.41, 21.285], [10.513, 6.178, 25.298], [8.19, 7.94, 21.14], [4.093, 6.5, 20.938], [5.586, 4.427, 23.484], [2.862, 0.926, 23.285], [4.012, 3.671, 17.516], [1.452, 6.179, 23.772], [2.821, 9.682, 25.245], [4.114, 4.426, 24.873], [8.072, 2.681, 25.254], [8.114, 4.424, 23.292], [7.004, 2.61, 21.616], [2.748, 4.475, 20.964], [10.744, 2.688, 19.379], [8.114, 0.933, 23.292], [1.962, 2.604, 21.684], [8.113, 7.928, 23.291], [5.262, 9.677, 25.296], [4.115, 0.926, 24.87], [9.532, 2.58, 21.251], [6.701, 6.177, 23.774], [1.638, 6.214, 21.596], [4.116, 7.926, 24.874], [8.071, 9.681, 25.245], [6.914, 9.726, 21.674], [2.864, 4.43, 23.286], [1.56, 9.774, 21.551], [9.366, 7.927, 24.875], [10.515, 2.677, 25.296], [10.835, 0.927, 23.48], [4.282, 1.157, 17.329], [10.632, 4.456, 20.322], [5.262, 2.675, 25.299], [10.231, 1.189, 15.031], [7.076, 0.824, 19.619], [2.888, 0.845, 21.116], [8.072, 6.179, 25.247], [4.62, 1.284, 20.247], [9.419, 6.301, 21.276], [2.864, 7.928, 23.29], [1.451, 9.678, 23.771], [9.367, 0.928, 24.875], [10.38, 9.445, 17.519], [7.386, 10.398, 14.531], [10.713, 9.991, 15.863], [9.923, 0.862, 19.551], [7.677, 1.576, 14.95], [2.305, 3.163, 19.426], [6.028, 4.572, 16.949], [1.602, 8.006, 19.596], [2.293, 5.554, 19.018], [8.034, 5.915, 12.492], [9.43, 2.791, 14.46], [1.146, 3.049, 17.359], [4.325, 9.247, 18.563], [2.144, 0.259, 19.13], [0.924, 8.745, 14.947], [5.545, 4.217, 12.56], [2.399, 4.281, 17.672], [7.237, 4.26, 12.564], [1.784, 0.328, 16.433], [1.7, 7.191, 12.332], [7.827, 5.184, 16.849], [3.249, 10.357, 17.585], [5.616, 7.256, 15.108], [9.195, 3.319, 18.301], [6.216, 9.799, 15.811], [5.066, 4.563, 15.294], [8.842, 9.517, 15.084], [5.763, 9.836, 13.533], [7.254, 4.513, 19.836], [9.47, 7.962, 19.476], [4.835, 8.719, 14.737]]}, "run_times": ["melt and quench of 2 cells with the learned potential PET-MAD, 64 runs (175 atoms): 2,221 to 6,387 s each on 4 vCPUs (AMD EPYC, Intel Xeon).", "r²SCAN relaxation, 128 runs (175 atoms): 112 to 1,471 s each on 16 vCPUs (AMD EPYC, Intel Xeon).", "HSE06 single point, 4 runs (175 atoms): 628 to 1,194 s each on 16 vCPUs (AMD EPYC, Intel Xeon)."]}